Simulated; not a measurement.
{"formula": "AgAl3As2Se2", "space_group": "P-4m2", "property": "surface energy and band edges", "of": {"face": "(0 0 1)", "termination": "half a plane of Ag, with Se at 1.75 Å beneath it as cut"}, "method": {"name": "r²SCAN on a slab, with HSE06 for the band edges that are marked so", "program": "dft", "known_error": "In our tests on ten faces, ionisation energies were on average 0.4 eV off in HSE06 and 0.8 in r²SCAN, and up to 1.1 and 1.7 too low (MgO), and seven faces' affinities 0.3 and 0.4 eV off on average, and up to 0.9 and 1.2; the surface energy is untested."}, "notes": ["The cut leaves half of one plane on each side, and a face that ends in a whole plane can have very different values.", "The cut breaks 12.6 Ag–Se (2.65 Å) bonds per nm², for the two new faces together.", "The slab is bare and stoichiometric. A learned potential (PET-OMat) chose its cut and starting positions, from which r²SCAN relaxed it, with its middle held. A reconstruction may have been missed.", "The remaining notes are on the crystal's structure and ground state.", "r²SCAN puts Cu's and Ag's filled d levels too high, so such a compound's gap is typically 0.6 to 1.1 eV too narrow, and can close."], "caution": "Some of these results are doubtful; see the notes after them.", "values": {"surface_energy_J_per_m2": 0.34, "ionisation_energy_eV": 5.04, "electron_affinity_eV": 3.39, "ionisation_energy_hse06_eV": 5.33, "electron_affinity_hse06_eV": 3.26, "gap_at_face_eV": 1.66, "tensile_surface_stress_averaged_over_directions_N_per_m": -0.6, "outer_atoms_move_out_from_slab_middle_A": {"Ag": -1.22}}, "structure": {"cell": {"a": 3.989, "c": 11.963}, "sites": [["Ag", "1a", 0, 0, 0], ["Al", "1d", 0, 0, 0.5], ["Al", "2f", 0.5, 0.5, 0.2622], ["As", "2g", 0, 0.5, 0.3806], ["Se", "2g", 0, 0.5, 0.8536]], "relaxed_in": "r²SCAN", "starting_structure": "a calculated one, made by putting other elements into a structure from the Materials Project or the Crystallography Open Database and relaxing it with the learned potential PET-OMat", "slab": {"atoms": 32, "thickness_A": 23.9, "surface_cell": {"a": 5.64, "b": 5.64, "gamma": 90.0}}}, "ground_state": {"method": "r²SCAN", "program": "dft", "energy_above_hull_meV_per_atom": 18, "magnetic_order": "none"}, "notes_on_the_results": {"notes": ["Relaxing moves Ag atoms by up to 1.2 Å, so the values are of a face that has rearranged, and may no longer end as it was cut."]}, "run_times": {"this_property": ["The learned potential PET-OMat, first guess at the structure, which DFT may not use (8 atoms): 8 s on 4 vCPUs (AMD EPYC).", "The learned potential PET-OMat, screening and relaxations of candidate slabs, 2 runs (at most 128 atoms): 37 s (1 face) and 6.2 min (14 faces) on 16 vCPUs (AMD EPYC).", "r²SCAN relaxation in a fixed cell (16 atoms, 9 k-points, cell with vacuum, 4 steps): 25 s on 4 vCPUs (AMD EPYC).", "r²SCAN relaxation in a fixed cell, 3 runs (cell with vacuum): from 17 s (32 atoms, 9 k-points, 5 steps) to 54 s (64 atoms, 3 k-points, 6 steps) on 16 vCPUs (AMD EPYC), summing to 1.7 min.", "r²SCAN single point, 6 runs: from 12 s (16 atoms, 9 k-points, cell with vacuum) to 48 s (32 atoms, 16 k-points, cell with vacuum) on 4 vCPUs (AMD EPYC), summing to 2.5 min.", "r²SCAN single point, 2 runs (8 k-points, cell with vacuum): 24 s (40 atoms) and 45 s (64 atoms) on 16 vCPUs (AMD EPYC).", "r²SCAN single point with band energies, 2 runs (cell with vacuum): 27 s (32 atoms, 16 k-points, bands at 17 k-points) and 2.5 min (64 atoms, 8 k-points, bands at 18 k-points) on 16 vCPUs (AMD EPYC).", "r²SCAN single point with band energies, 2 runs (8 atoms, bands at 1 k-point): 8 s (50 k-points) and 8 s (36 k-points) on 4 vCPUs (AMD EPYC).", "HSE06 single point with band energies (8 atoms, 50 k-points, bands at 2 k-points): 16 s on 16 vCPUs (AMD EPYC).", "HSE06 single point, 2 runs (cell with vacuum): 83 s (16 atoms, 9 k-points) and 27 min (40 atoms, 3 k-points) on 16 vCPUs (AMD EPYC).", "Together these used 11 vCPU-hours.", "These runs were for 2 cuts of its faces together."]}}